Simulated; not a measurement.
{"formula": "Y2MgNi9", "space_group": "R3m", "property": "magnetic moments under pressure", "method": {"name": "r²SCAN, from cells of slightly less and more volume with the shape and atoms relaxed, at 0 K", "program": "dft", "known_error": "In our tests of r²SCAN on three strongly magnetic metals, the net moment's fall with pressure was within 12% of the measured one in two of them, but three times too small in YFe₂, and in 29 crystals whose d ln m/d ln V was 1 or more, another meta-GGA found no magnetic order in half, and typically differed by a factor of two in the rest."}, "caution": "The crystal's structure or ground state is in some doubt; see the notes after the results.", "values": {"log_moment_slope_with_log_volume": 1.56, "hydrostatic_bulk_modulus_GPa": 147}, "structure": {"cell": {"a": 4.871, "c": 23.786}, "sites": [["Y", "3a", 0, 0, 0], ["Y", "3a", 0, 0, 0.1478], ["Mg", "3a", 0, 0, 0.2824], ["Ni", "3a", 0, 0, 0.4757], ["Ni", "3a", 0, 0, 0.6422], ["Ni", "3a", 0, 0, 0.8092], ["Ni", "9b", 0.1656, 0.8344, 0.394], ["Ni", "9b", 0.1667, 0.8333, 0.5591]], "relaxed_in": "r²SCAN", "starting_structure": "a guess, made by putting other elements into another crystal's structure, and relaxing or resizing it with learned potentials"}, "ground_state": {"method": "r²SCAN", "program": "dft", "energy_above_hull_meV_per_atom": 4, "magnetic_order": "ferromagnetic"}, "notes_on_the_results": {"notes": ["With 2% less and more volume (steps of 0.02 in ln V), and the shape and atoms relaxed, in the same magnetic order, the pressure changes by +3.07 and −2.80 GPa, which is a bulk modulus of 147 GPa. Each 1% of volume changes a by 0.33% and c by 0.33%.", "The integral of the spin density's size, which is 0.33 μB per atom, changes by −3.11% when squeezed and by +3.12% when stretched, so d ln m/d ln V is 1.56. The net moment changes by −0.051 and +0.049 μB per formula unit.", "The remaining notes are on the crystal's structure and ground state.", "DFT often gives a metal weak moments that the real one lacks, so this one's may not be real."]}, "run_times": {"this_property": ["r²SCAN relaxation in a fixed cell, 5 runs (12 atoms, 500 k-points, spin-polarised): from 32 s (2 steps) to 54 s (4 steps) on 16 vCPUs (AMD EPYC), summing to 3.2 min."]}}